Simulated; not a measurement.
{"material": "AlN with Ca on 8.33% of the cation sites and Ti on 8.33% of the cation sites, as a (0001) film at +1% biaxial strain", "series": ["AlN with 4 X on cation sites and 4 Ti on cation sites, in a cell of 48 formula units, as a film at +1% strain: the element X changes", "AlN with 4 Ca on cation sites and 4 Ti on cation sites, in a cell of 48 formula units, as a film: the strain changes", "AlN with 4 Ca on cation sites and 4 X on cation sites, in a cell of 48 formula units, as a film at +1% strain: the element X changes", "AlN with n Ca on cation sites and n Ti on cation sites, in a cell of 48 formula units, as a film at +1% strain: the number n changes"], "method": "Plane-wave PAW DFT in our DFT code, with static nuclei, in a neutral periodic cell of 48 formula units, Al40Ca4Ti4N48. Structures were searched with the learned potential PET-MAD, which also proposed the steps, and relaxed on r²SCAN+rVV10's forces at the k-point (¼, ¼, ¼). Values in r²SCAN, PBEsol and LDA are each relaxed again in that functional, on its own lattice, and HSE06's are single points on the r²SCAN+rVV10 structures. Energies, gaps and charges are taken on four k-points that include Γ, after a search for lower electronic states, which also tries spin in the main method, and in the others if the gap is narrow. A gap is between the last filled and the first empty level there, a defect's included. The smooth cutoff is centred at 570 eV, or 510 eV in HSE06. The film is a bulk cell with no surfaces, whose plane is held at this strain from the same composition's stress-free wurtzite phase (positive is tensile). Its height is free. The cations are in one fixed quasi-random arrangement. Coordinations are Hoppe's effective ones, with their weighted bond lengths. The dopants' and vacancies' sites aren't searched again in the reversed state, so it can differ in energy. Uniform reversal is a climbing elastic band on which the columns of atoms along c are held in step. The atoms are otherwise free. A barrier is its top over the starting state. That top wasn't tested for a second unstable direction, so a lower way may lie beside it. The polarisation is half the charge that a reversal moves along c, by Berry phases. Those phases, and the images' and the reversed state's energies, are at (¼, ¼, ¼). The steepest slope is the field along c at which the band's own path would run downhill throughout. Nothing is relaxed in a field, so it only estimates the intrinsic coercive field. Real films switch by nuclei and moving walls, at lower fields. The free path holds no atoms, and its barrier depends on the cell's size. It was searched with PET-MAD, on which its way between the saddles rests. The other methods have only the saddle that is highest in the main one.", "known_errors": ["The checks against measurements give mean differences, for r²SCAN+rVV10 unless another method is named. Our marks were set beforehand. A value's is in brackets, and changes between compositions or stresses have to be within 50% of their size, with 80% going the right way.", "The polarisation, against the remanent one of AlScN, AlBN, AlYN, AlGdN, GaScN and ZnMgO films: 7% off on 15 values (mark 10%); the changes are 37% off; 6 of 6 go the right way. This met our marks.", "The steepest slope of a uniform reversal's energy against its polarisation, in stress-free cells, against alloy films' coercive fields: 4.0 times as large on 9 values (mark 50%). This missed our marks. In clamped AlScN it's 6 times. Films switch by nuclei and moving walls.", "That slope's relative changes, against those of coercive fields: the changes are 39% off; 12 of 14 go the right way. This met our marks.", "Barriers have no measured values. Other dopants weren't checked, nor the effects of vacancies.", "VASP's r²SCAN+rVV10 differs by 1% on 6 barriers (of 228 meV per formula unit on average).", "In undoped crystals, on 24 barriers (of 409 meV per formula unit on average), the differences from the RPA are 3% for r²SCAN+rVV10, 4% for r²SCAN, 8% for PBEsol, 4% for LDA and 2% for HSE06.", "The free path is searched twice, the second time harder, and the lower sound one is kept. ", "Our DFT code warns that the Berry phases' mesh is coarse, but 2×2×4 k-points changed 7 polarisations by 0.2% at most.", "Another quasi-random arrangement of the dopants changed 12 uniform barriers by 4% on average, and 19 meV per formula unit at most."], "starting_state": {"r²SCAN+rVV10": {"a_A": 3.212, "c_A": 4.979, "c_over_a": 1.55, "mean_u": 0.389, "least_and_most_buckling_of_a_column_A": [0.29, 0.64], "volume_per_cation_site_A3": 22.24, "by_element": {"Al": {"coordination": 3.9, "bond_A": 1.904, "bader_charge_e": 2.49}, "Ca": {"coordination": 4.0, "bond_A": 2.252, "bader_charge_e": 1.43}, "Ti": {"coordination": 4.0, "bond_A": 1.945, "bader_charge_e": 2.05}, "N": {"coordination": 3.7, "bond_A": 1.913, "bader_charge_e": -2.37}}, "mean_stress_in_the_plane_GPa": 3.7}, "gap_eV": {"r²SCAN+rVV10": 1.98, "HSE06": 2.96}}, "uniform_reversal": {"by the layered hexagonal structure": {"motion": "Each buckled layer flattens, and buckles the other way.", "barrier_meV_per_formula_unit": {"r²SCAN+rVV10": 297.0, "r²SCAN": 304.7, "PBEsol": 254.5, "LDA": 253.2, "HSE06": 295.3}, "polarisation_uC_per_cm2": {"r²SCAN+rVV10": 121.8, "r²SCAN": 121.8, "PBEsol": 120.3, "LDA": 121.9}, "steepest_slope_as_a_field_there_and_back_MV_per_cm": {"r²SCAN+rVV10": [28.2, 27.1], "r²SCAN": [28.8, 27.7], "PBEsol": [24.8, 23.5], "LDA": [25.2, 23.8]}, "reversed_state's_energy_meV_per_formula_unit": {"r²SCAN+rVV10": 15.4, "r²SCAN": 15.2, "PBEsol": 14.0, "LDA": 14.5}, "r²SCAN+rVV10": {"anions'_mean_travel_against_the_cations_A": 1.109, "effective_charge_of_an_anion_over_that_travel_e": -3.05, "images": {"charge_switched_uC_per_cm2": [0.0, 7.4, 18.2, 33.6, 57.1, 87.5, 122.3, 155.7, 185.5, 209.1, 225.0, 236.0, 243.6], "energy_meV_per_formula_unit": [0.0, 14.7, 54.6, 114.4, 194.3, 266.8, 296.8, 269.4, 202.8, 127.1, 68.1, 29.6, 15.4], "largest_force_left_eV_per_A": 0.05}}, "top": {"r²SCAN+rVV10": {"a_A": 3.212, "c_A": 4.422, "c_over_a": 1.377, "mean_u": 0.5012, "least_and_most_buckling_of_a_column_A": [-0.02, 0.0], "volume_per_cation_site_A3": 19.75, "by_element": {"Al": {"coordination": 3.7, "bond_A": 1.862, "bader_charge_e": 2.52}, "Ca": {"coordination": 4.6, "bond_A": 2.158, "bader_charge_e": 1.35}, "Ti": {"coordination": 4.3, "bond_A": 1.937, "bader_charge_e": 2.06}, "N": {"coordination": 3.6, "bond_A": 1.877, "bader_charge_e": -2.38}}, "mean_stress_in_the_plane_GPa": -23.2}, "gap_eV": {"r²SCAN+rVV10": 1.28, "HSE06": 2.14}}}}, "lowest_free_path_found": {"search": "PET-MAD relaxed 10 paths, towards 1 reversed state. The one that was kept, by its r²SCAN+rVV10 top, began as the route by the layered hexagonal structure, taken by single columns. It has 21 high summits in PET-MAD, of which r²SCAN+rVV10 refined 1.", "barrier_meV_per_formula_unit": {"r²SCAN+rVV10": 69.8, "r²SCAN": 66.8, "PBEsol": 66.8, "LDA": 69.4, "HSE06": 66.6}, "r²SCAN+rVV10": {"barrier_eV_per_cell": 3.35, "barrier_over_the_lowest_uniform_one": 0.24, "columns_at_the_top": {"under a fifth of the way": 9, "on their way": 1, "over four fifths of the way": 14}}, "top": {"r²SCAN+rVV10": {"a_A": 3.212, "c_A": 5.033, "c_over_a": 1.567, "mean_u": 0.5187, "least_and_most_buckling_of_a_column_A": [-0.67, 0.64], "volume_per_cation_site_A3": 22.48, "by_element": {"Al": {"coordination": 3.9, "bond_A": 1.898, "bader_charge_e": 2.49}, "Ca": {"coordination": 4.1, "bond_A": 2.253, "bader_charge_e": 1.44}, "Ti": {"coordination": 4.0, "bond_A": 1.943, "bader_charge_e": 2.05}, "N": {"coordination": 3.7, "bond_A": 1.907, "bader_charge_e": -2.37}}, "mean_stress_in_the_plane_GPa": 2.2}, "gap_eV": {"r²SCAN+rVV10": 2.09, "HSE06": 3.06}}}, "changes": {"from": "AlN with Ca on 8.33% of the cation sites and Ti on 8.33% of the cation sites, as a (0001) film at 0% biaxial strain", "the barrier to uniform reversal by the layered hexagonal structure, in meV per formula unit": {"r²SCAN+rVV10": -69.8, "r²SCAN": -68.5, "PBEsol": -67.5, "LDA": -70.5, "HSE06": -68.8, "methods_agree_on_the_sign": "yes"}, "the barrier on the lowest free path found, in meV per formula unit": {"r²SCAN+rVV10": -12.3, "r²SCAN": -11.9, "PBEsol": -11.7, "LDA": -12.3, "HSE06": -11.9, "methods_agree_on_the_sign": "yes"}, "the polarisation that reverses by the layered hexagonal structure, in μC/cm²": {"r²SCAN+rVV10": -5.0, "r²SCAN": -4.9, "PBEsol": -5.3, "LDA": -5.4, "methods_agree_on_the_sign": "yes"}}, "r²SCAN+rVV10_structure_at_the_top_by_the_layered_hexagonal_structure": {"cell_A": [[9.635, 0.0, 0.0], [0.0, 11.126, 0.0], [0.0, 0.0, 8.844]], "fractional_positions": {"Al": "0.0031 0.0005 0.9766; 0.1645 0.2467 0.9762; 0.9991 0.1654 0.2203; 0.1644 0.4127 0.2177; 0.9947 0.0006 0.4671; 0.1591 0.2503 0.4669; 0.9967 0.1661 0.7232; 0.1572 0.4069 0.7238; 0.0035 0.4999 0.9688; 0.1622 0.7544 0.9628; 0.0017 0.6668 0.2216; 0.1645 0.9192 0.2241; 0.9959 0.5006 0.4749; 0.1587 0.7493 0.4824; 0.9965 0.6641 0.7232; 0.1587 0.9220 0.7198; 0.3286 0.9989 0.9749; 0.4958 0.2508 0.9747; 0.3312 0.1690 0.2228; 0.4979 0.4143 0.2193; 0.5026 0.2496 0.4695; 0.3278 0.1632 0.7221; 0.3293 0.4972 0.9602; 0.5017 0.7481 0.9586; 0.4997 0.9203 0.2233; 0.5089 0.7492 0.4865; 0.5046 0.9232 0.7208; 0.8354 0.2545 0.9657; 0.6653 0.1681 0.2199; 0.6731 0.9999 0.4695; 0.8322 0.2490 0.4775; 0.6692 0.1636 0.7241; 0.8399 0.4170 0.7230; 0.6692 0.5014 0.9615; 0.8400 0.7468 0.9675; 0.8358 0.9186 0.2188; 0.6724 0.5019 0.4842; 0.8374 0.7533 0.4767; 0.6794 0.6726 0.7219; 0.8385 0.9171 0.7248", "Ca": "0.3332 0.0024 0.4722; 0.5090 0.4082 0.7257; 0.3325 0.6739 0.7235; 0.6673 0.0015 0.9724", "Ti": "0.3304 0.6663 0.2193; 0.3283 0.4930 0.4795; 0.8350 0.4150 0.2213; 0.6694 0.6688 0.2232", "N": "0.9992 0.0031 0.2218; 0.1618 0.2493 0.2175; 0.9964 0.1666 0.4704; 0.1531 0.4141 0.4645; 0.9973 0.0054 0.7228; 0.1605 0.2455 0.7266; 0.9959 0.1675 0.9740; 0.1656 0.4144 0.9769; 0.0030 0.5011 0.2217; 0.1641 0.7510 0.2204; 0.9976 0.6624 0.4677; 0.1439 0.9066 0.4655; 0.0016 0.4988 0.7231; 0.1413 0.7618 0.7266; 0.0023 0.6620 0.9778; 0.1638 0.9172 0.9800; 0.3312 0.0028 0.2130; 0.4987 0.2500 0.2231; 0.3294 0.1938 0.4693; 0.5089 0.4192 0.4603; 0.3289 0.9963 0.7357; 0.4989 0.2221 0.7226; 0.3305 0.1680 0.9766; 0.4978 0.4219 0.9864; 0.3289 0.4952 0.2320; 0.5009 0.7509 0.2242; 0.3337 0.6685 0.4641; 0.5210 0.9062 0.4657; 0.3130 0.4871 0.7070; 0.5270 0.7603 0.7232; 0.3315 0.6627 0.9839; 0.4796 0.9044 0.9795; 0.6696 0.0019 0.2323; 0.8351 0.2494 0.2249; 0.6688 0.1686 0.4661; 0.8336 0.4158 0.4689; 0.6749 0.0007 0.7091; 0.8330 0.2534 0.7198; 0.6682 0.1925 0.9780; 0.8374 0.4200 0.9767; 0.6648 0.4985 0.2216; 0.8382 0.7510 0.2253; 0.6732 0.6647 0.4665; 0.8359 0.9153 0.4687; 0.6929 0.5133 0.7257; 0.8394 0.7520 0.7198; 0.6705 0.6671 0.9797; 0.8557 0.9040 0.9757"}}, "run_times": ["one route's r²SCAN+rVV10 relaxations and elastic bands in our DFT code, with starts and steps from PET-MAD (96 atoms): 557 s on 8 vCPUs (AMD EPYC 9755).", "a search for paths with PET-MAD, and its r²SCAN+rVV10 saddles in our DFT code, 2 runs (96 atoms): 2,695 to 5,262 s each on 16 vCPUs (Intel Xeon 6975P-C).", "r²SCAN+rVV10 single points in our DFT code, with a search for lower electronic states and Bader charges (96 atoms): 398 s on 8 vCPUs (AMD EPYC 9755).", "the phases, bands and saddle relaxed again in r²SCAN, in our DFT code, with steps from PET-MAD (96 atoms): 303 s on 8 vCPUs (AMD EPYC 9755).", "r²SCAN single points in our DFT code, with a search for lower electronic states (96 atoms): 174 s on 8 vCPUs (AMD EPYC 9755).", "the phases, bands and saddle relaxed again in PBEsol, in our DFT code, with steps from PET-MAD (96 atoms): 361 s on 8 vCPUs (AMD EPYC 9755).", "PBEsol single points in our DFT code, with a search for lower electronic states (96 atoms): 67 s on 8 vCPUs (AMD EPYC 9755).", "the phases, bands and saddle relaxed again in LDA, in our DFT code, with steps from PET-MAD (96 atoms): 273 s on 8 vCPUs (AMD EPYC 9755).", "LDA single points in our DFT code, with a search for lower electronic states (96 atoms): 56 s on 8 vCPUs (AMD EPYC 9755).", "HSE06 single points in our DFT code, with a search for lower electronic states (96 atoms): 52 s on one H100.", "r²SCAN+rVV10 single points in our DFT code, with a search for lower electronic states and Berry phases (96 atoms): 474 s on 8 vCPUs (Intel Xeon 6975P-C).", "r²SCAN single points in our DFT code, with a search for lower electronic states and Berry phases (96 atoms): 465 s on 8 vCPUs (AMD EPYC 9755).", "PBEsol single points in our DFT code, with a search for lower electronic states and Berry phases (96 atoms): 106 s on 8 vCPUs (AMD EPYC 9755).", "LDA single points in our DFT code, with a search for lower electronic states and Berry phases (96 atoms): 100 s on 8 vCPUs (AMD EPYC 9755)."]}